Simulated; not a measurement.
{"formula": "V5Zn", "space_group": "Cmmm", "property": "magnetic ground state among collinear orders", "method": {"name": "r²SCAN", "program": "dft", "known_error": "On metals of V to Ni other than oxides and halides in our tests, it told rightly whether a magnet has a net moment or is an antiferromagnet in 82 of 96, made strong magnets' net moments 14% too large on average, and gave moments to 13 of 22 that have no magnetic order. Its competing phases and elements may have used any of our builds. Put on one zero, their energies agreed within 0.13 meV per atom in nine of ten, but about one magnetic run in fifty ended in another state."}, "notes": ["The moments are spins alone, and a site's is that within a sphere whose radius is about 0.4 of its atom's shortest bond.", "A label such as V1 counts that element's sites, in the structure's order.", "Plain r²SCAN's moments in the antiferromagnetic metals that we tested were about right where the measured ones are large, but 1 to 2 μB too high where those are about 2 μB or less. Plain r²SCAN also gives moments, small or large, to many metals that have no magnetic order.", "r²SCAN's large moments on V made several metals' volumes over 5% too large in our tests."], "caution": "Some of these results are doubtful; see the notes after them.", "structure": {"cell": {"a": 4.284, "b": 12.432, "c": 3.088}, "sites": [["V", "2a", 0, 0, 0], ["V", "4i", 0, 0.3249, 0], ["V", "4j", 0, 0.1629, 0.5], ["Zn", "2c", 0.5, 0, 0.5]], "relaxed_in": "r²SCAN", "starting_structure": "a calculated one from the Alexandria database"}, "values": {"magnetic_order": "antiferromagnetic", "kind_of_order_is_decided_in_this_method": true, "net_moment_μB_per_formula_unit": 0.0, "site_moments_μB": {"V1": [1.58, -1.58], "V2": [1.27, -1.27]}, "list_of_orders": [{"order": "the ground state's order (spins opposed in all of the V2–V2 pairs at 2.84 Å, all of the V1–V2 pairs at 3.05 Å and all of the V1–V1 pairs at 3.09 Å)", "energy_meV_per_magnetic_atom": -60}, {"order": "spins opposed in all of the V1–V1 pairs at 3.09 Å (1.0 μB on only 1/5 of the V)", "energy_meV_per_magnetic_atom": -7.6}, {"order": "spins opposed in all of the V1–V3 pairs at 2.55 Å and none of the V1–V1 pairs at 3.09 Å (0.4 to 0.7 μB on only 3/5 of the V)", "energy_meV_per_magnetic_atom": -5.1}, {"order": "parallel spins on V1 (0.2 to 0.6 μB on only 3/5 of the V)", "energy_meV_per_magnetic_atom": 0}]}, "ground_state": {"method": "r²SCAN", "program": "dft", "energy_above_hull_meV_per_atom": 10}, "notes_on_the_results": {"notes": ["By their coarse meshes of k-points, the list's energies can be several meV off.", "Spins are opposed in all of the V2–V2 pairs at 2.84 Å and in all of the V1–V2 pairs at 3.05 Å. Only some starts reach its moments, and DFT often gives such a metal moments that the real one lacks, so this one's may not be real.", "This is the lowest state found from 17 collinear starts. The list's distances and energies, per magnetic atom, are from rougher runs with fewer k-points, on one structure close to the final one. With the two compared states relaxed and with the full k-points, this state lies 42 meV per magnetic atom below the state without moments. The atoms that count as magnetic here are 3/5 of the V."]}}